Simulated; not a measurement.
{"formula": "YRu2SiC", "space_group": "Cmcm", "property": "Mössbauer parameters", "of": {"nucleus": "99Ru"}, "method": {"name": "r²SCAN", "program": "dft", "known_error": "In our tests its isomer shifts missed 11 measured ones by 0.06 mm/s on average, of a range of 1.9."}, "notes": ["The parameters are for atoms at rest. Velocities are for the γ ray of 89.4 keV. The coupling is eQVzz, for the excited level's tabulated quadrupole moment Q of +231 mb (Stone, IAEA, INDC(NDS)-0833, 2021).", "The isomer shift is against Ru metal, from the density at the nucleus by a straight line that is fitted to the measured shifts of 11 sites. Four of those are complex ions, which we calculated in salts of our own choice. We haven't compared this nucleus's calculated couplings with measured ones."], "structure": {"cell": {"a": 3.803, "b": 11.051, "c": 7.113}, "sites": [["Y", "4c", 0, 0.4522, 0.25], ["Ru", "8f", 0, 0.164, 0.0568], ["Si", "4c", 0, 0.7305, 0.25], ["C", "4a", 0, 0, 0]], "relaxed_in": "r²SCAN", "starting_structure": "a calculated one from the Materials Project"}, "values": {"sites": {"Ru": {"isomer_shift_mm_per_s": -0.12, "quadrupole_coupling_mm_per_s": -0.65, "Vzz_1e21_V_per_m2": -8.42, "asymmetry": 0.52, "Vzz_axis": "at 78° to its shortest bond (to C)"}}}, "ground_state": {"method": "r²SCAN", "program": "dft", "energy_above_hull_meV_per_atom": 0, "magnetic_order": "none"}, "notes_on_the_results": {"notes": ["By Löwdin's projections, Ru's d orbitals hold 7.30 electrons, and dxy + dx²−y² − (dxz + dyz)/2 − dz² is −0.17, with z along the axis of Vzz. These counts move charge from anions to cations, so they compare only between sites with like neighbours, and to about 0.03 electron. A positive imbalance makes Vzz more positive, but uneven p orbitals, which aren't counted, often outweigh it."]}, "run_times": {"this_property": ["r²SCAN single point with electric field gradients, 2 runs (10 atoms): 15 s (1,344 k-points) and 18 s (2,688 k-points) on 16 vCPUs (AMD EPYC).", "r²SCAN single point (10 atoms, 600 k-points): 31 s on 4 vCPUs (AMD EPYC).", "Together these used 11 vCPU-minutes."]}}